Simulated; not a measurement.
{"formula": "Dy2Ti2O5Se2", "space_group": "I4/mmm", "property": "effective masses", "method": {"name": "r²SCAN without spin–orbit coupling or phonons, as the bare bands' conductivity masses, averaged over each edge's carriers at 300 K", "program": "Our DFT code and BoltzTraP2 26.3.1"}, "notes": ["A carrier's mass is the harmonic mean over directions.", "The distance to the next band is the least at one k-point, among the states within 0.1 eV of the edge.", "Real 4f levels, which are left out, can lie within the gap, and then take the place of a band edge.", "Values are capped at 50 mₑ. A heavier mass is only rough, and the interpolation's noise can make it far too light.", "Coordinates of k are in the reciprocal axes of the conventional cell.", "The remaining notes are on the crystal's structure and ground state.", "Dy is calculated as trivalent, with its 4f electrons held in the core, so their moment and levels are left out. Its PAW file is pslibrary's, regenerated with an added f projector that was set by agreement with VASP."], "caution": "Some of these results are doubtful; see the notes after them.", "values": {"electron_mass_mₑ": 0.92, "electron_masses_by_direction_mₑ": {"in the ab plane": 0.61, "along c": "over 50"}, "electron_density_of_states_mass_mₑ": 2.1, "effective_density_of_conduction_states_at_300_K_per_cm3": 7.5e+19, "conduction_bottom_at": "Γ", "distance_to_the_next_conduction_band_eV": 0.02, "hole_mass_mₑ": 0.7, "hole_masses_by_direction_mₑ": {"in the ab plane": 0.47, "along c": "over 50"}, "hole_density_of_states_mass_mₑ": 2.3, "effective_density_of_valence_states_at_300_K_per_cm3": 8.5e+19, "valence_top_at": "zone-boundary point k = (0, 0, 1)", "distance_to_the_next_valence_band_eV": 0.0}, "structure": {"cell": {"a": 3.796, "c": 23.944}, "sites": [["Dy", "4e", 0, 0, 0.343], ["Ti", "4e", 0, 0, 0.0751], ["O", "2a", 0, 0, 0], ["O", "8g", 0, 0.5, 0.0943], ["Se", "4e", 0, 0, 0.2018]], "relaxed_in": "r²SCAN", "starting_structure": "a calculated one from the Alexandria database"}, "ground_state": {"method": "r²SCAN", "program": "our DFT code", "energy_above_hull_meV_per_atom": 0, "magnetic_order_without_4f_moments": "none"}, "notes_on_the_results": {"notes": ["Electrons, whose edge lies at Γ: 0.61 mₑ in the ab plane and 24000 along c, with a harmonic mean of 0.92. Their density-of-states mass, with all bands and valleys, is 2.07 mₑ. At the edge's own wavevector, the next band lies 0.02 eV higher. Among the states within 0.1 eV of the edge, that vertical distance is no smaller.", "The valence band comes within 0.02 eV of its top at Γ too.", "Holes, whose edge lies at the zone-boundary point k = (0, 0, 1): 0.47 mₑ in the ab plane and over 130 along c, with a harmonic mean of 0.70. Their band comes within 0.02 eV of that edge at Γ, where the gap counts as direct. Their density-of-states mass, with all bands and valleys, is 2.26 mₑ. Two bands meet at the edge, to within 5 meV.", "The gap of these bands, 0.46 eV, is well under HSE06's, 1.19, so their edges may be other states than the real ones, or have other shapes.", "The remaining notes are on the crystal's structure and ground state.", "In r²SCAN, a gap as narrow as this crystal's is often half the real one, or less."], "on_the_method": {"known_error": "These bands' gap is far from HSE06's, which our tests don't cover, and a light band's mass can then be off by a factor of two or more."}}, "run_times": {"this_property": ["Our DFT code, r²SCAN single point with band energies, 3 runs (11 atoms, 128 k-points): from 14 s (bands at 1 k-point) to 34 s (bands at 87 k-points) on 4 vCPUs (Intel Xeon), summing to 70 s.", "Our DFT code, r²SCAN single point with band energies, 4 runs (11 atoms, 128 k-points): from 10 s (bands at 254 k-points) to 25 s (bands at 169 k-points) on 16 vCPUs (Intel Xeon), summing to 79 s.", "BoltzTraP2, band interpolation and Boltzmann transport (11 atoms, 5 bands, 526 irreducible k-points): 13 s on 4 vCPUs (Intel Xeon).", "Together these used 27 vCPU-minutes."]}}